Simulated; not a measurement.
{"formula": "Ta3NbFe2", "space_group": "P4/mmm", "property": "magnetic ground state among collinear orders", "method": {"name": "r²SCAN", "program": "dft", "known_error": "On metals of V to Ni other than oxides and halides in our tests, it told rightly whether a magnet has a net moment or is an antiferromagnet in 82 of 96, made strong magnets' net moments 14% too large on average, and gave moments to 13 of 22 that have no magnetic order. Its competing phases and elements may have used any of our builds. Put on one zero, their energies agreed within 0.13 meV per atom in nine of ten, but about one magnetic run in fifty ended in another state."}, "notes": ["The moments are spins alone, and a site's is that within a sphere whose radius is about 0.4 of its atom's shortest bond.", "A label such as Ta1 counts that element's sites, in the structure's order.", "The values with spin–orbit coupling rest on a further run, with no atom moved and the spins started along c. All the others leave it out.", "r²SCAN puts the magnetic metals Cr, Fe and Co too low in energy beside many of their compounds, so one that has been made can seem unstable, most of all where that element is among its competing phases.", "Plain r²SCAN's moments in the antiferromagnetic metals that we tested were about right where the measured ones are large, but 1 to 2 μB too high where those are about 2 μB or less. Plain r²SCAN also gives moments, small or large, to many metals that have no magnetic order."], "caution": "Some of these results are doubtful; see the notes after them.", "structure": {"cell": {"a": 3.138, "c": 9.565}, "sites": [["Ta", "1a", 0, 0, 0], ["Ta", "2g", 0, 0, 0.3159], ["Nb", "1d", 0.5, 0.5, 0.5], ["Fe", "2h", 0.5, 0.5, 0.158]], "relaxed_in": "r²SCAN", "starting_structure": "a calculated one from the Alexandria database"}, "values": {"magnetic_order": "antiferromagnetic", "kind_of_order_is_decided_in_this_method": false, "net_moment_μB_per_formula_unit": 0.0, "site_moments_μB": {"Ta1": [0.41, -0.41], "Ta2": [0.22, -0.22], "Fe": [1.8, -1.8]}, "with_spin_orbit": {"sizes_of_spin_moments_μB": {"Ta": {"from": 0.21, "to": 0.39}, "Fe": 1.79}}, "without_it_on_the_same_k_points": {"sizes_of_spin_moments_μB": {"Ta": {"from": 0.21, "to": 0.4}, "Fe": 1.79}}, "list_of_orders": [{"order": "the ground state's order (spins opposed in none of the Fe–Fe pairs at 3.02 Å, none at 3.13 Å and all at 6.54 Å)", "energy_meV_per_magnetic_atom": -0.7}, {"order": "parallel spins", "energy_meV_per_magnetic_atom": 0}, {"order": "spins opposed in all of the Fe–Fe pairs at 3.02 Å, none at 3.13 Å and none at 6.54 Å", "energy_meV_per_magnetic_atom": 11.3}, {"order": "spins opposed in all of the Fe–Fe pairs at 3.02 Å, none at 3.13 Å and all at 6.54 Å", "energy_meV_per_magnetic_atom": 23}]}, "ground_state": {"method": "r²SCAN", "program": "dft", "energy_above_hull_meV_per_atom": 72}, "notes_on_the_results": {"notes": ["By their coarse meshes of k-points, the list's energies can be several meV off.", "The magnetic order is undecided, since the lowest states are too close to rank with confidence. One of them has a net moment of 1.9 μB per formula unit, and the values are for another. Spins are parallel out to 6.28 Å, and opposed in all of the Fe–Fe pairs at 6.54 Å and in none at 6.97 Å. The spins form (001) layers 3.0 to 6.5 Å apart, two up and two down.", "This is the lowest state found from 20 collinear starts. The list's distances and energies, per Fe, are from rougher runs with fewer k-points, on the structure relaxed from parallel spins. With the two compared states relaxed and with the full k-points, this state lies 0.9 meV per Fe below parallel spins. The list leaves out further states, from +41 up."]}}